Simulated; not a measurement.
{"formula": "ScMn0.222Ag0.778Ge", "space_group": "P-62m", "property": "random alloy", "of": {"alloy": "ScMn1-xAgxGe", "x": 0.778}, "method": {"name": "r²SCAN on a special quasirandom cell of 54 atoms, at 0 K and without the entropy of mixing", "program": "The DFT code, and icet 4.0 for the arrangement", "known_error": "We have no test on such alloys, and in our tests on eight alloys of two metals, the mixing energy missed the measured or fitted one by 17 meV per atom on average, and by 48 in Cu–Au."}, "notes": ["The cell's spins were started in the antiferromagnetic order that was found for ScMnGe. No other start was tried, so a lower state may exist, and a real alloy's spins may be disordered. The mixing energy is taken from each end member's own lowest state, which for ScAgGe has no moments.", "In our tests on metals, r²SCAN made strong magnets' moments 14% too large on average, and gave moments to many that have no magnetic order, which can also shift a mixing energy.", "The cell holds only 4 Mn atoms, so it is a rough stand-in for a random alloy."], "values": {"mixing_energy_meV_per_atom": 10.0, "interaction_parameter_eV_per_shared_site": 0.174, "formation_energy_eV_per_atom": -0.61, "net_spin_moment_μB_per_atom": null, "mean_sizes_of_spin_moments_in_atomic_spheres_μB": {"Mn": 3.68}, "density_g_per_cm3": 6.51, "volume_Å3_per_atom": 18.18, "volume_above_vegards_law_percent": 0.3}, "structure": {"cell": {"a": 6.849, "c": 4.027}, "sites": [["Sc", "3f", 0.4188, 0, 0], [{"Mn": 0.222, "Ag": 0.778}, "3g", 0.7492, 0, 0.5], ["Ge", "1a", 0, 0, 0], ["Ge", "2d", "1/3", "2/3", 0.5]], "relaxed_in": "r²SCAN", "starting_structure": "one between the relaxed ScMnGe and ScAgGe, both begun in the structure of ScMnGe, which is a calculated one from the Materials Project"}, "ground_state": {"method": "r²SCAN", "program": "dft", "energy_above_hull_meV_per_atom": 10}, "notes_on_the_results": {"notes": ["The mixing energy takes the end members on the cell's own k-points, and would be 10.1 meV per atom with them on their usual meshes. In our tests on small cells of metals, the k-points left errors of up to 4 meV per atom in the mixing energy.", "The cell's net moment of 0.14 μB per atom doesn't count as a value, since it depends on how this one arrangement shares the atoms between the two directions of spin.", "The structure is the supercell's average, in ScMnGe's symmetry, and the atoms lie up to 0.12 Å from its sites. A learned potential took the relaxation's first steps, and DFT finished it.", "The formation energy is relative to hcp Sc (ferromagnetic in r²SCAN, unlike the real metal; the moments lower that metal by about 40 meV per Sc atom), fcc Ag, antiferromagnetic δ-Mn (lower in r²SCAN than its usual form) and diamond Ge."]}, "run_times": {"this_property": ["r²SCAN single point, 7 runs (spin-polarised): from 19 s to 1.7 min (both of those: 18 atoms, 180 k-points, light settings) on 4 vCPUs, summing to 6.9 min.", "r²SCAN single point, 3 runs (18 atoms, 180 k-points, spin-polarised, light settings): 14 to 33 s each on 16 vCPUs, summing to 64 s.", "r²SCAN single point, 3 runs (18 atoms, spin-polarised): from 3 s to 5 s (both of those: 180 k-points, light settings) on one H100 GPU, summing to 12 s.", "r²SCAN relaxation, 2 runs (spin-polarised, 7 steps): 15 s (9 atoms, 360 k-points) and 2.9 min (18 atoms, 128 k-points) on 16 vCPUs.", "r²SCAN relaxation, 2 runs (spin-polarised, 6 steps): 76 s (9 atoms, 360 k-points) and 77 s (18 atoms, 112 k-points) on 4 vCPUs.", "r²SCAN single point with band energies (18 atoms, 270 k-points, bands at 212 k-points, spin-polarised): 99 s on 16 vCPUs (AMD EPYC).", "The learned potential PET-MAD, first guess at the structure, which DFT may not use (9 atoms): 12 s on 4 vCPUs (Intel Xeon).", "r²SCAN single point, 6 runs (9 atoms): from 8 s (360 k-points, light settings) to 18 s (576 k-points) on 4 vCPUs (AMD EPYC), summing to 83 s.", "r²SCAN single point, 2 runs (spin-polarised): 61 s (18 atoms, 288 k-points) and 5.1 min (54 atoms, 96 k-points) on 16 vCPUs (AMD EPYC).", "r²SCAN relaxation (9 atoms, 324 k-points, 5 steps): 25 s on 4 vCPUs (AMD EPYC).", "r²SCAN relaxation (54 atoms, 45 k-points, spin-polarised, 5 steps): 4.3 min on 16 vCPUs (AMD EPYC).", "r²SCAN single point with band energies, 2 runs (9 atoms, 360 k-points): 12 s (bands at 134 k-points) and 15 s (bands at 372 k-points) on 16 vCPUs (AMD EPYC).", "r²SCAN single point with band energies, 2 runs (9 atoms, 360 k-points): 9 s (bands at 14 k-points) and 9 s (bands at 8 k-points) on 4 vCPUs (AMD EPYC).", "The learned potential PET-OMat, relaxations of the shaken end members, with the choice of their supercell (54 atoms): 23 s on 4 vCPUs (Intel Xeon).", "icet and the learned potential PET-OMat, search for a special quasirandom structure, and its relaxation to start DFT from (54 atoms): 25 s on 4 vCPUs (Intel Xeon).", "Together these used 5.3 vCPU-hours and 12 s of an H100.", "Its runs, timed or not, include those on its pure end members."]}}